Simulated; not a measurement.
{"material": "amorphous SiO₂/largely crystalline HfO₂ with an oxide layer of 75% V and 25% Be", "family": "dipole layers between amorphous silica and largely crystalline hafnia", "design": {"dopant": "Be", "codopant": "V", "share": 75}, "added_cations_1e14_per_cm2": {"Be": 1.81, "V": 5.44}, "method": "Learned potentials made this structure. NEP89 quenched the two films, and PET-MAD relaxed them, and then, with every mass set to 25 u, melted the middle of the stack at 5000 K, held it at 3200 K for 4.5 ps, cooled it to 1400 K in 9 ps and then to 100 K, and relaxed it. r²SCAN at 500 eV (PAW, Γ point, dipole correction) then relaxed it for up to 12 steps, towards 0.12 eV/Å. Atoms tagged 0 stayed where the potentials put them, and those tagged 2 moved as one body. The undoped stacks' and crystalline oxides' values were calculated beforehand in the DFT code, with the same PAW files. A threshold shift is the vacuum step of a blank, which is the same stack with a layer of HfO₂, less this stack's.", "check_against_measurements": "This method missed its check: for six elements, differences between mean shifts were 0.32 V off, where 0.25 was allowed and predicting no change gives 0.44. That supports a large change's direction, and not its size. The other quantities are unchecked. No measured shift was compared for Be. No measured shift was compared for V.", "limits": "There is no silicon channel, gate metal or fixed charge, and the layer was put at the interface by hand. The potentials have no explicit long-range electrostatics. PET-MAD's energies favour large dipoles more than r²SCAN's do, so it probably exaggerates differences between layers. The slab's free faces can set its gap. The melt's height is fixed by an assumed volume for each oxide, which the added thickness mostly repeats.", "note": "This is one small glass. Its step scatters from glass to glass by 0.6 to 1.2 V, depending on the layer, so only the mean of many is a prediction. A state's shares are as the DFT code divides it among the atoms, and another division would give other shares.", "zero_of_the_shifts": "The blank only adds HfO₂ to HfO₂, which should shift nothing, yet its vacuum step lies 0.26 ± 0.05 V from that of the stack with no layer, for an unknown cause. So the zero of these shifts is unsure by about that much, and those from the blank were mostly more negative than the measured ones.", "threshold_shift_of_all_cells_V": {"mean": 0.0, "standard_error": 0.072, "cells": 127, "mean_from_the_stack_with_no_layer": 0.265}, "r2SCAN": {"vacuum_step_hafnia_less_silica_eV": -0.492, "slab_gap_eV": 1.719, "highest_filled_state_shares": {"O": 0.96, "Si": 0.0, "Hf": 0.04, "V": 0.0, "Be": 0.0}, "lowest_empty_state_shares": {"O": 0.27, "Si": 0.0, "Hf": 0.01, "V": 0.71, "Be": 0.0}, "threshold_shift_V": -0.242, "largest_force_left_eV_per_angstrom": 0.097, "dopants": {"Be": {"effective_coordination_number": 3.32, "oxygen_bond_angstrom": 1.585, "share_of_its_oxygens_on_Si": 0.71, "share_of_its_oxygens_on_Hf": 0.57}, "V": {"effective_coordination_number": 3.78, "oxygen_bond_angstrom": 1.716, "share_of_its_oxygens_on_Si": 0.17, "share_of_its_oxygens_on_Hf": 0.65}}, "Si_O_Si_bridges": 44, "oxygens_on_one_Si": 8, "O_O_bonds": 0}, "structure_from_the_learned_potentials": {"cell_angstrom": [10.5, 10.5, 30.0], "elements": "O O Si O O O O O O O Si O O O Si Si O O Si Si O O Si Si O O Si O Si Si O Si Si Si Si Si O Si Si O Si O Si O O O O O Si O O O O O O Si O O O O O O O Si O O Si O O O O O O Hf Hf Hf O O O Hf O O O O O Hf O O O Hf Hf Hf O O O Hf O O O O O Hf O O O O O O O Hf O O O O Hf O Hf O O Hf Hf O O O Hf O O O O O Hf O Hf Hf Hf Hf O Hf O O O Hf O Hf O V V O O V Be V O O O O O O Be O O O O V O V O O O", "tags": "1010001011010010111101101000001110001111111110101111000010000010000101112211222121112211111212222121121221212212111112122111222222211112111222211111111111111111111111111", "positions_angstrom": [[8.173, 8.768, 10.329], [10.096, 2.97, 6.41], [1.411, 9.864, 11.548], [10.276, 7.886, 8.533], [8.275, 9.634, 7.89], [0.673, 5.413, 7.651], [8.521, 5.123, 10.56], [6.567, 9.819, 5.745], [1.23, 6.263, 10.125], [0.968, 0.83, 12.094], [7.968, 6.648, 6.759], [6.695, 5.006, 14.448], [10.433, 0.871, 7.954], [6.603, 4.826, 8.751], [7.016, 8.065, 11.254], [10.237, 1.318, 6.4], [4.527, 4.123, 13.369], [0.333, 4.887, 16.009], [7.464, 1.817, 12.069], [2.426, 5.551, 11.004], [8.426, 7.992, 5.903], [3.399, 2.449, 11.577], [6.098, 4.31, 13.107], [3.906, 7.888, 8.309], [3.452, 6.79, 11.453], [9.047, 0.356, 5.775], [1.273, 0.52, 8.785], [5.052, 3.951, 6.929], [8.095, 9.594, 6.277], [8.754, 8.41, 8.841], [6.187, 4.695, 11.557], [3.953, 8.331, 11.246], [3.131, 2.789, 9.996], [2.573, 0.771, 6.245], [4.541, 2.48, 7.38], [5.128, 10.182, 6.41], [2.986, 9.481, 11.849], [10.39, 1.969, 12.463], [7.734, 8.613, 14.041], [7.665, 7.698, 12.66], [6.938, 5.337, 10.263], [5.51, 8.752, 11.762], [3.172, 3.379, 12.912], [2.988, 4.422, 9.953], [2.2, 4.641, 12.384], [2.347, 10.496, 7.681], [8.909, 1.344, 12.635], [4.578, 6.407, 8.16], [9.111, 3.615, 10.34], [10.319, 3.12, 11.297], [6.422, 6.857, 10.406], [7.835, 2.632, 10.688], [7.896, 7.128, 8.328], [5.435, 1.147, 7.092], [3.135, 2.264, 6.584], [9.962, 4.317, 7.372], [6.839, 2.826, 13.271], [4.354, 2.448, 8.986], [2.32, 7.533, 8.07], [6.473, 6.124, 6.402], [8.878, 5.3, 6.649], [1.109, 0.936, 5.564], [4.094, 8.627, 9.692], [0.96, 6.769, 8.545], [9.624, 3.639, 8.819], [4.681, 8.892, 7.295], [5.628, 5.337, 7.552], [1.864, 1.905, 9.463], [3.78, 10.468, 5.486], [6.41, 0.663, 11.866], [9.399, 5.024, 13.682], [1.112, 9.923, 9.944], [5.728, 5.694, 22.504], [6.983, 2.192, 24.085], [8.868, 3.735, 17.789], [7.189, 1.779, 20.649], [8.451, 5.696, 22.69], [5.729, 2.192, 22.503], [5.691, 0.443, 24.46], [9.696, 7.289, 16.554], [5.689, 7.449, 24.459], [1.381, 9.822, 14.334], [0.343, 7.385, 14.886], [2.088, 3.188, 16.572], [0.436, 3.944, 24.451], [9.567, 7.444, 22.978], [3.512, 4.236, 18.497], [6.892, 3.741, 17.502], [6.346, 1.188, 16.353], [3.837, 2.206, 19.722], [0.052, 2.183, 20.28], [6.985, 9.191, 24.085], [7.103, 10.362, 20.228], [3.203, 2.195, 22.699], [5.731, 9.189, 22.502], [9.565, 3.944, 22.977], [0.437, 0.444, 24.452], [4.244, 7.558, 20.824], [8.453, 9.193, 22.691], [5.825, 2.282, 19.461], [8.546, 8.104, 18.124], [4.315, 7.447, 22.989], [9.653, 7.512, 20.79], [8.132, 7.442, 24.508], [2.877, 3.944, 24.511], [9.646, 1.627, 17.346], [5.689, 3.946, 24.46], [10.424, 9.988, 18.841], [8.13, 3.944, 24.504], [1.728, 9.193, 24.085], [9.992, 3.967, 21.01], [0.435, 7.444, 24.452], [9.905, 9.447, 16.375], [1.896, 5.763, 19.777], [3.807, 5.642, 20.241], [0.269, 3.862, 18.688], [6.604, 3.078, 15.729], [0.479, 5.688, 22.495], [2.865, 2.378, 14.203], [1.729, 5.692, 24.084], [6.984, 5.694, 24.085], [1.877, 1.842, 19.749], [4.351, 0.441, 20.779], [8.519, 5.308, 19.255], [9.566, 0.445, 22.979], [3.201, 9.197, 22.699], [2.876, 0.445, 24.514], [3.201, 5.696, 22.698], [0.476, 2.192, 22.497], [8.132, 0.443, 24.506], [4.317, 0.445, 22.99], [9.445, 0.547, 20.9], [7.193, 6.543, 18.45], [8.782, 9.115, 19.927], [5.36, 9.191, 20.262], [4.317, 3.947, 22.988], [9.118, 9.454, 13.935], [1.65, 4.976, 17.685], [4.112, 3.821, 20.94], [0.478, 9.189, 22.497], [8.449, 2.193, 22.691], [1.73, 2.194, 24.083], [2.875, 7.444, 24.512], [10.381, 5.739, 20.135], [8.558, 2.532, 19.452], [4.624, 5.208, 17.175], [9.995, 4.021, 14.742], [0.297, 2.701, 13.856], [0.305, 6.524, 18.061], [0.26, 8.79, 13.897], [7.175, 6.136, 15.562], [0.007, 0.196, 17.297], [8.373, 5.735, 16.747], [0.557, 8.619, 12.133], [5.077, 9.646, 18.225], [8.647, 3.269, 15.655], [4.744, 3.888, 16.073], [3.86, 1.644, 17.593], [5.948, 10.048, 12.746], [4.018, 0.132, 15.662], [3.223, 6.028, 16.746], [1.556, 0.715, 16.442], [6.946, 7.908, 19.972], [2.725, 1.833, 15.95], [5.961, 6.296, 16.658], [4.951, 0.382, 16.994], [5.297, 5.869, 18.92], [6.463, 9.577, 14.074], [7.874, 7.542, 15.245]]}, "structure_after_r2SCAN": {"cell_angstrom": [10.5, 10.5, 30.0], "elements": "O O Si O O O O O O O Si O O O Si Si O O Si Si O O Si Si O O Si O Si Si O Si Si Si Si Si O Si Si O Si O Si O O O O O Si O O O O O O Si O O O O O O O Si O O Si O O O O O O Hf Hf Hf O O O Hf O O O O O Hf O O O Hf Hf Hf O O O Hf O O O O O Hf O O O O O O O Hf O O O O Hf O Hf O O Hf Hf O O O Hf O O O O O Hf O Hf Hf Hf Hf O Hf O O O Hf O Hf O V V O O V Be V O O O O O O Be O O O O V O V O O O", "tags": "1010001011010010111101101000001110001111111110101111000010000010000101112211222121112211111212222121121221212212111112122111222222211112111222211111111111111111111111111", "positions_angstrom": [[8.154, 8.79, 10.317], [10.096, 2.97, 6.41], [1.373, 9.89, 11.548], [10.276, 7.886, 8.533], [8.275, 9.634, 7.89], [0.673, 5.413, 7.651], [8.509, 5.169, 10.543], [6.567, 9.819, 5.745], [1.212, 6.271, 10.122], [0.922, 0.864, 12.058], [7.968, 6.648, 6.759], [6.618, 5.103, 14.393], [10.433, 0.871, 7.954], [6.603, 4.826, 8.751], [6.971, 8.101, 11.217], [10.237, 1.318, 6.4], [4.509, 4.122, 13.332], [0.201, 4.95, 15.938], [7.418, 1.869, 12.015], [2.409, 5.557, 10.987], [8.426, 7.992, 5.903], [3.379, 2.462, 11.558], [6.067, 4.369, 13.056], [3.906, 7.888, 8.309], [3.434, 6.805, 11.43], [9.047, 0.356, 5.775], [1.273, 0.52, 8.785], [5.052, 3.951, 6.929], [8.095, 9.594, 6.277], [8.754, 8.41, 8.841], [6.14, 4.756, 11.511], [3.912, 8.354, 11.232], [3.119, 2.796, 9.98], [2.573, 0.771, 6.245], [4.541, 2.48, 7.38], [5.128, 10.182, 6.41], [2.945, 9.494, 11.849], [10.334, 1.99, 12.441], [7.638, 8.693, 13.981], [7.581, 7.732, 12.635], [6.927, 5.381, 10.242], [5.471, 8.8, 11.707], [3.145, 3.395, 12.887], [2.968, 4.429, 9.934], [2.179, 4.658, 12.363], [2.347, 10.496, 7.681], [8.854, 1.356, 12.561], [4.578, 6.407, 8.16], [9.088, 3.654, 10.328], [10.286, 3.155, 11.29], [6.395, 6.898, 10.356], [7.8, 2.687, 10.642], [7.896, 7.128, 8.328], [5.435, 1.147, 7.092], [3.135, 2.264, 6.584], [9.962, 4.317, 7.372], [6.826, 2.899, 13.204], [4.354, 2.448, 8.986], [2.32, 7.533, 8.07], [6.473, 6.124, 6.402], [8.878, 5.3, 6.649], [1.109, 0.936, 5.564], [4.05, 8.654, 9.68], [0.96, 6.769, 8.545], [9.624, 3.639, 8.819], [4.681, 8.892, 7.295], [5.628, 5.337, 7.552], [1.856, 1.914, 9.445], [3.78, 10.468, 5.486], [6.345, 0.733, 11.798], [9.349, 5.066, 13.557], [1.106, 9.923, 9.938], [5.546, 5.848, 22.395], [6.801, 2.346, 23.976], [8.761, 3.885, 17.693], [7.042, 1.929, 20.536], [8.269, 5.85, 22.581], [5.547, 2.347, 22.394], [5.509, 0.597, 24.351], [9.543, 7.451, 16.514], [5.507, 7.603, 24.35], [1.28, 9.936, 14.282], [0.257, 7.493, 14.886], [1.956, 3.286, 16.502], [0.254, 4.099, 24.342], [9.386, 7.598, 22.869], [3.374, 4.374, 18.404], [6.776, 3.854, 17.44], [6.238, 1.286, 16.293], [3.685, 2.351, 19.636], [-0.099, 2.332, 20.193], [6.803, 9.345, 23.976], [6.93, 10.521, 20.096], [3.022, 2.349, 22.59], [5.55, 9.343, 22.393], [9.384, 4.098, 22.868], [0.255, 0.598, 24.343], [4.073, 7.712, 20.715], [8.271, 9.347, 22.582], [5.672, 2.437, 19.364], [8.378, 8.261, 18.045], [4.133, 7.601, 22.88], [9.489, 7.66, 20.687], [7.951, 7.596, 24.399], [2.696, 4.098, 24.402], [9.532, 1.779, 17.226], [5.508, 4.101, 24.351], [10.244, 10.148, 18.754], [7.948, 4.098, 24.395], [1.546, 9.347, 23.976], [9.825, 4.116, 20.905], [0.254, 7.598, 24.343], [9.752, 9.591, 16.27], [1.757, 5.895, 19.678], [3.66, 5.795, 20.154], [0.138, 4.001, 18.611], [6.463, 3.183, 15.697], [0.297, 5.842, 22.386], [2.811, 2.422, 14.167], [1.547, 5.846, 23.975], [6.803, 5.848, 23.976], [1.722, 1.99, 19.62], [4.182, 0.587, 20.672], [8.387, 5.451, 19.168], [9.384, 0.599, 22.87], [3.019, 9.351, 22.59], [2.695, 0.599, 24.405], [3.02, 5.85, 22.589], [0.294, 2.346, 22.388], [7.95, 0.597, 24.398], [4.135, 0.599, 22.882], [9.262, 0.701, 20.799], [7.047, 6.676, 18.39], [8.606, 9.27, 19.852], [5.196, 9.338, 20.172], [4.136, 4.101, 22.879], [9.025, 9.52, 13.839], [1.52, 5.102, 17.606], [3.932, 3.969, 20.842], [0.296, 9.344, 22.388], [8.267, 2.347, 22.582], [1.548, 2.348, 23.974], [2.694, 7.598, 24.404], [10.24, 5.889, 20.054], [8.427, 2.669, 19.34], [4.484, 5.352, 17.101], [9.893, 4.08, 14.668], [0.197, 2.709, 13.854], [0.164, 6.648, 17.969], [0.172, 8.873, 13.872], [7.075, 6.233, 15.517], [-0.137, 0.331, 17.209], [8.251, 5.856, 16.685], [0.499, 8.653, 12.118], [4.957, 9.737, 18.123], [8.505, 3.402, 15.56], [4.609, 4.028, 16.021], [3.754, 1.752, 17.501], [5.871, 10.12, 12.669], [3.912, 0.196, 15.576], [3.09, 6.176, 16.661], [1.466, 0.771, 16.435], [6.783, 8.051, 19.9], [2.609, 1.914, 15.928], [5.835, 6.427, 16.581], [4.839, 0.467, 16.899], [5.161, 5.979, 18.837], [6.375, 9.662, 13.998], [7.758, 7.649, 15.2]]}, "run_times": ["melt and quench of 2 cells with the learned potential PET-MAD, 64 runs (169 atoms): 3,076 to 5,686 s each on 4 vCPUs (AMD EPYC, Intel Xeon).", "r²SCAN relaxation, 127 runs (169 atoms): 107 to 1,197 s each on 16 vCPUs (AMD EPYC, Intel Xeon).", "HSE06 single point, 4 runs (169 atoms): 589 to 665 s each on 16 vCPUs (AMD EPYC)."]}